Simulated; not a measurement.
{"film": "Ni2Si", "face": "δ-Ni₂Si(100)", "precursor": "Ni(dmap)2", "co_reactants": ["SiH4", "H2"], "abbreviations": {"Hdmap": "1-dimethylamino-2-propanol, C5H13NO", "dmap": "1-dimethylamino-2-propoxide, C5H12NO"}, "about": "A calculated cycle of thermal atomic layer deposition (ALD), in growth on one face of the film itself, so it says nothing of nucleation on another material. Its values are calculated, and use a measurement only where they say so. The precursor and the process may never have been tried, and volatility wasn't calculated. * marks an adsorbed species, (g) a gas and (s) a solid. Formulas show which atoms are joined, and no multiple bonds.", "caveat": "In rev-vdW-DF2's tests of this slab with Cl, CO and an adatom, a finer k-mesh than the energies' moved an energy of adsorption by up to 0.007 eV (0.5%), a wider cell (where the site was the same) by 0.009 eV (0.7%), and more held layers by 0.07 eV (5.0%), where the percentages are of those energies' mean size. The film is taken to be this form of the crystal, though it may grow in another, or be amorphous.", "series": ["Thermal ALD on δ-Ni₂Si(100) with SiH4 and then H2, in which the metal's precursor changes", "Thermal ALD on δ-Ni₂Si(100) from Ni(dmap)2, in which the co-reactant changes", "Thermal ALD from Ni(dmap)2 and SiH4 and then H2, in which the film or its face changes"], "conditions": "Ni(dmap)2 at 10 Pa for 2 s, then SiH4 at 100 Pa for 10 s, then H2 at 100 Pa for 10 s, each followed by 5 s in vacuum.", "method": {"slab": "The slab was cut from the crystal at rev-vdW-DF2's lattice (a = 5.016, b = 3.715, c = 7.040 Å), and is 6.9 Å thick, with its lowest 44% of atoms held and Ni outermost. In rev-vdW-DF2 it had the lowest surface energy, by only 1 to 3%, of 57 endings of 9 low-index faces that aren't polar, each in its smallest cell, at chemical potentials midway between those of the film's equilibria with its two neighbouring solids.", "dft": "Plane-wave PAW DFT in our DFT code. Each adsorbed fragment and each step was calculated alone on a slab about 11 to 14 Å wide. Learned potentials proposed poses and paths, and rev-vdW-DF2 gave the structures and the adsorbates' harmonic vibrations. r²SCAN+rVV10, optB88-vdW and RPBE are single points on those. optB88-vdW is close kin to rev-vdW-DF2, so their agreement shows little. RPBE has no dispersion, and can leave a molecule unbound on those structures, which acts as a false barrier to its landing, so its kinetics means little for bulky precursors.", "network": "The steps were listed by rule: the loss of each ligand, the scissions of small fragments, chosen transfers of H and of ligands, and the ways to volatile products. A step outside that list may be faster. A metal complex or silane that any of our cycles doses is taken only in the pose in which it lands, even where a step makes it on the face. Some have a form that is lower by 0.2 to about 2 eV, so such a step can be far too slow. A larger ligand breaks down only by the one or two routes that a rough search with the learned potential PET-MAD found easiest, and takes H in one order. That choice matters: for one Ru precursor, adding other cycles' carbon fragments cut the growth 7 to 600 times, and the precursor's own deposition thousands of times.", "rates": "Harmonic transition-state theory, on the adsorbates' own modes less a saddle's lowest, with those under 50 cm⁻¹ raised to that, and ideal gases with their full entropy. There's no tunnelling, and equivalent paths count once. Diffusion and a molecule's landing in its adsorbed state are assumed to have no barrier. An atom joins or leaves a solid, with no barrier, as a bare adatom. On a flat face a lone one usually lies well above the solid, so the last ligand may leave more easily at a real step or island. A metal atom can also do so with one of the face's O, as at a kink, and in a further run with one halogen. Either can give etching, which may or may not be real. Where DFT's layers of a compound film's own elements, or of Al or Zn, gather into islands, atoms also pass straight between those and the solids, which can speed etching as well as growth, though a step's values are a lone adatom's. Other atoms first have to leave theirs.", "simulation": "Our own mean-field rate equations, with 15 sites a nm² and nothing fitted to measurements, ran from the clean face for up to 100 cycles. Residues can go on building up for thousands, so even a growth that isn't marked as still changing may later fall, or stop. By-products never return, one with a metal, Si or B but no C or H leaves no faster than its vapour pressure in that functional allows (where it isn't also a reactant, and the calculated solids and 100 Pa of O2 can make it up; RPBE's is often many powers of ten above the others', and can give false etching), and the face keeps its structure. In a cycle, residues stay on top and block the face, and a solid that their chemical potentials favour is only noted. The precursor was also run by itself, on the steps that all its cycles on this face share, and once more with its metal's carbides, nitrides, oxides and phosphides free to grow and one atomic layer of the film within reach. Any carbon of its own can also become graphite, with no barrier, in a third such run, and in no other. In those three its own O, and its N except on a nitride, are crowded as its other fragments are. No other solid has a surface of its own, so the model can miss the growth of an oxide that ends a real window. The cycles ended sooner only where they repeated exactly, or were very slow to integrate. Any others are marked as still changing if their deposit varied by over 5% plus 0.005 atoms a nm² in the last 30, unless they swing. A swing's mean can depend on the time steps. The metal and each calculated compound of the film's two elements can grow, with no barrier to nucleation or to mixing, though a bare metal atom reaches a compound only through its pure solid, and one atomic layer of the earlier film can react in each cycle, or in the whole of a reactant's run by itself. Many windows rest on that depth. Si or B that nothing takes up stays adsorbed, so its dose limits itself by assumption. Bare foreign adatoms that are under 1e-20 a site name no solid, unless the face also holds islands of them, or bare carbon chains.", "crowding": "A fragment's binding weakens as in DFT's layers of it, or of one with the same two or more atoms other than H, and steeply beyond the densest, which a small cell can make too sharp for a large ligand. Any other, and NH3, is raised by the layer's spreading pressure times its van der Waals footprint, and if it's volatile by at most its binding. Any attraction in DFT's layers is left out, unless single atoms gather into islands. A gas with a calculated vapour pressure counts as volatile above 1e-4 Pa, a sharp switch that can itself start or stop the growth. Only this cycle's own layers lend their curves, so another cycle on this face may crowd the same fragment differently. A molecule that may lie on top of the layer takes almost no room, so one that evaporates slowly can pile up past a layer. A metal complex's saddle is raised as its reactants are, and any other by the mean of its two sides. There are no hydrogen bonds between unlike species, so NH3 and H2O are hindered too much. In 5678 of our rev-vdW-DF2 calculations of a fragment or a saddle in a layer of another, made after this rule was chosen, the mean rise was 0.52 eV, and 0.80 eV by this rule, whose mean error was 0.50 eV (77% of the rises' mean size). 40% of those layers were of O, CO, Cl or F, and 75% on pure metals. A full layer can jam, since a step's products need their whole size in it, which can give a false lack of growth. Growth can be very sensitive to those sizes: making one residue 7% smaller cut one cycle's a hundredfold, and giving fragments that differ only in H their own sizes, in place of one, moved some onsets by over 200 K, in several functionals alike. The model also assumes that H crowds only H, that bare metal atoms crowd only each other, that a co-reactant's own O, N, halogen, Si, B, Al or Zn species crowd only each other (but for O beside a halide or oxide precursor), and that all the rest crowd each other. In DFT's layers those groups do crowd each other. The assumption stands in for a real layer's defects and for reactions on top of it, so the groups' amounts can add up to more than a real face holds. One further run has a single group. Where a layer was calculated in two cells, and its lone fragment binds more strongly in the wider one than in the narrower, that gain is left out, as is any smaller repulsion."}, "checks_against_measurements": ["This model missed our pass mark against published processes (70% of each outcome right, and temperatures within 50 K, better than guessing their median and 75% in order). So did an earlier version, whose cases guided its changes. It ran at its own doses, on flat faces, and is fitted to no case, but wasn't built blind to any. Growth counted, self-limited or not, at any temperature that the paper tried, unless one foreign solid stayed favoured. The figures are rev-vdW-DF2's. Its new cases are too few for a pass. Of 6 processes that grew the metal, it grew it in 3, but all of those are just old cases with one more dose. In 6 that grew an oxide or a nitride, it grew no metal, but nothing else either. For 7 precursors, its temperatures of decomposition were a mean 219 K from the published ones (42% of the absolute temperature; +162 K with its sign), or 120 K (23%; +40 K) if their carbon can become graphite, against 85 K for guessing their median. Many of the published ones are only upper bounds, and one is disputed. On the old cases, which are no test of the changes, it grew the metal in 19 of the 24 that did (RPBE in 4, and rev-vdW-DF2 in 2 if every adsorbate crowds every other), and wrongly in 3 of the 11 that didn't. It was off by 78 K (16%; +58 K) in 18 lowest reported temperatures of growth, against 47 K for guessing, and by 267 K (50%; +255 K) in 8 of decomposition, or 126 K (24%; +37 K) with graphite, against 86 K. Temperatures outside 50 to 650 °C count as those ends, and without graphite 9 of the 15 precursors didn't decompose below 650 °C. Most of the processes that grew the metal burn the ligands of Ru, Rh or Ir, and none confirms the model's growth from a chloride, or of a silicide or an aluminide.", "Against the tabulated enthalpies of 26 whole reactions of 12 precursors (halides, carbonyls and RuO₄), for each molecule of precursor, the mean absolute error was 1.57 eV (47% of the mean size) in rev-vdW-DF2, 1.59 (47%) in r²SCAN+rVV10, 1.94 (57%) in optB88-vdW and 1.76 (52%) in RPBE. Every one was too far uphill in every method, so the methods' spread doesn't show this error. VASP repeated three of them in all but RPBE, and was a further 0.05 to 0.36 eV uphill (2% to 13% of the error). In rev-vdW-DF2, 93 differences between them of over 0.3 eV (5.1 on average) were 15% off, and 95% had the right sign. So rev-vdW-DF2 missed our pass mark (0.5 eV and 15%). For 3 that burn two precursors' ligands, the mean absolute error was 5.53 eV (8.9% of the mean size) in rev-vdW-DF2, 4.46 (7.1%) in r²SCAN+rVV10, 5.67 (9.1%) in optB88-vdW and 4.88 (7.8%) in RPBE. So rev-vdW-DF2 missed our pass mark (the same).", "Against 15 barriers of small molecules on Ru, Rh, Ir and NiAl, derived from measurements (three are those of functionals that match molecular beams, one of them RPBE), the mean absolute error was 0.41 eV (46% of the mean size) in rev-vdW-DF2, 0.50 (55%) in r²SCAN+rVV10, 0.35 (39%) in optB88-vdW and 0.16 (18%) in RPBE. On average rev-vdW-DF2 put the 7 from the gas 0.56 eV (77%) too low, the 5 splittings on the surface 0.29 eV (31%) too low and the 3 recombinations 0.28 eV (22%) too high. In rev-vdW-DF2, 29 differences between them of over 0.2 eV (0.87 on average) were 58% off, and 86% had the right sign. So rev-vdW-DF2 missed our pass mark (0.2 eV and 25%, with differences under 50% off and 85% right in sign). RPBE met it. Trends between faces are barely tested. No measured case had a halogen, a precursor or a large ligand, or was on Mo or a silicide.", "Against 9 binding energies of H, O and small molecules on Ru, Rh and Ir, derived from measurements, the mean absolute error was 0.33 eV (29% of the mean size) in rev-vdW-DF2, 0.49 (43%) in r²SCAN+rVV10, 0.33 (29%) in optB88-vdW and 0.29 (25%) in RPBE. In rev-vdW-DF2, all of them were too strong. RPBE's error is mostly that of NH₃ and two alkanes, which it binds too weakly or not at all. In rev-vdW-DF2, 7 differences between them of over 0.2 eV (0.61 on average) were 25% off, and 100% had the right sign. So rev-vdW-DF2 missed our pass mark (0.2 eV and 25%, with differences under 50% off and 85% right in sign). Trends between faces are barely tested. No measured case had a halogen, a precursor or a large ligand, or was on Mo or a compound."], "this_network": {"fragments": 107, "steps": {"with a saddle": 155, "with no saddle on their lowest proposed path": 2, "with an estimated top": 1}, "layers": 21}, "how_steps_are_given": "Each functional's list is the reaction energy and the barrier (electronic, in eV), and log10 of the rate constant per second at 200, 300 and 400 °C. All are for the bare face, and count from reactants that lie apart, so crowding changes them. A rate is the constant times each reactant's coverage, and a landing's is for one site at its dose's pressure. The bonds and the prefactor are rev-vdW-DF2's, and the prefactor goes with the electronic barrier at 300 °C. The lists of fastest steps rank only scissions, chosen transfers and desorption, and not additions or most other reverse steps, which may be faster.", "cycle": {"simulation": "rev-vdW-DF2's at 250 °C", "outcome": "self-limited growth, off the film's composition", "its last cycle's balance for each Ni atom, to two figures, without traces but with side reactions, which an endless supply of gas can make huge": "Ni(dmap)2(g) + 2 SiH4(g) → NiSi2(s) + 1.4 CH3N(CH3)CH2C(CH3)O(g) + 0.55 CH3CHCH2(g) + 0.088 CH2CO(g) + 0.057 C2H4(g) + 0.59 HCN(g) + 0.079 CO(g) + 5.1 H2(g) + 0.26 CH4(g) + 0.41 H2O(g)", "route": "One closed route along that cycle's net flows, for one unit of NiSi2. Others run beside it, so its net reaction needn't be the balance. On balance this route takes up no H2.", "net": {"reaction": "Ni(dmap)2(g) + 2 SiH4(g) → NiSi2(s) + 2 CH3N(CH3)CH2C(CH3)O(g) + 5 H2(g)", "electronic energy, and free energy at 200, 300 and 400 °C with each gas at 1 bar, in eV": {"rev-vdW-DF2": [-0.41, -3.69, -4.27, -4.87], "r²SCAN+rVV10": [-0.04, -3.32, -3.9, -4.5], "optB88-vdW": [0.01, -3.26, -3.85, -4.45], "RPBE": [-0.79, -4.06, -4.65, -5.25]}, "agreement": "The functionals agree on the sign at 300 °C, where they differ by up to 0.80 eV, or 19% of its mean size.", "by_other_methods": {"about": "Enthalpy at 298 K, partly from measurement. The gases and the solid's free atoms are in each method, in Gaussians, with rev-vdW-DF2's vibrations. The atoms condense by their elements' measured enthalpies of sublimation (CRC Handbook, 2000), and a compound forms from its elements in rev-vdW-DF2. It has no spin–orbit coupling, whose lowering of a heavy atom would put deposition further downhill. No rate or simulation uses it. Against the tabulated enthalpies of 12 reductions of gaseous halides and oxides by H₂, the mean absolute error was 0.46 eV (20% of the mean size) in ωB97M-V, 0.55 (23%) in ωB97M(2) and 0.35 (15%) in CCSD(T). So ωB97M-V missed our pass mark (0.5 eV and 15%). On the 26 reactions by which the slabs' methods were checked, the mean absolute error was 0.72 eV (21% of the mean size) in ωB97M-V, 0.85 (25%) in ωB97M(2) and 0.32 (9.4%) in CCSD(T). On the 3 that burn ligands, the mean absolute error was 1.68 eV (2.7% of the mean size) in ωB97M-V, 1.68 (2.7%) in ωB97M(2) and 0.32 (2.1%) in CCSD(T) (on the 1 that gave a value). No scored case had Rh or Ir. The double hybrid ωB97M(2) can break down on Ni and Co complexes: it gives 4.0 eV for Ni(CO)4 → Ni + 4 CO, over twice CCSD(T)'s 1.9. No scored case had Co.", "enthalpy_at_25_°C_eV": {"CCSD(T)": -0.17, "ωB97M-V": -0.69, "ωB97M(2)": 0.22}}}, "doses": [{"dose": "Ni(dmap)2", "sum": "NiSi2(s) + Ni(dmap)2(g) → 2 NiSi(s) + 2 CH3N(CH3)CH2C(CH3)O(g) + H2(g)", "steps": [{"step": "Ni(dmap)2(g) → Ni(dmap)2*", "rev-vdW-DF2": [-2.64, 0.0, 3.7, 3.7, 3.6], "r²SCAN+rVV10": [-3.05, 0.0, 3.7, 3.7, 3.6], "optB88-vdW": [-2.81, 0.0, 3.7, 3.7, 3.6], "RPBE": [-0.37, 0.0, 1.3, 0.8, 0.5]}, {"step": "Ni(dmap)2* → Ni(dmap)* + dmap*", "note": "Its top is the highest of several saddles.", "rev-vdW-DF2": [-1.8, 0.43, 9.4, 10.1, 10.6], "r²SCAN+rVV10": [-1.67, 0.63, 7.2, 8.3, 9.1], "optB88-vdW": [-1.76, 0.52, 8.4, 9.3, 10.0], "RPBE": [-1.87, 0.52, 8.4, 9.3, 10.0], "bonds_at_the_saddle": "Ni–O 3.12 Å", "log10_prefactor": 13.9}, {"step": "Ni(dmap)* → Ni(CH3N(CH3)CH2C(CH3)O)* + H*", "rev-vdW-DF2": [0.35, 0.81, 6.6, 7.9, 8.8], "r²SCAN+rVV10": [0.28, 0.79, 6.8, 8.1, 8.9], "optB88-vdW": [0.5, 0.89, 5.8, 7.2, 8.2], "RPBE": [0.46, 0.84, 6.3, 7.6, 8.6], "bonds_at_the_saddle": "C–H 1.93 Å", "log10_prefactor": 15.0}, {"step": "Ni(CH3N(CH3)CH2C(CH3)O)* → Ni* + CH3N(CH3)CH2C(CH3)O*", "note": "Its lowest proposed path had no saddle. Any further barrier is the height of a pose on that path over the lowest one.", "rev-vdW-DF2": [0.07, 0.4, 8.3, 9.1, 9.6], "r²SCAN+rVV10": [0.12, 0.49, 7.3, 8.2, 8.9], "optB88-vdW": [0.05, 0.35, 8.8, 9.5, 9.9], "RPBE": [0.02, 0.27, 9.7, 10.2, 10.5], "log10_prefactor": 12.6}, {"step": "dmap* → CH3N(CH3)CH2C(CH3)O* + H*", "rev-vdW-DF2": [0.53, 1.1, 2.9, 4.7, 6.0], "r²SCAN+rVV10": [0.53, 1.14, 2.5, 4.4, 5.8], "optB88-vdW": [0.61, 1.17, 2.2, 4.1, 5.5], "RPBE": [0.43, 1.19, 2.0, 4.0, 5.4], "bonds_at_the_saddle": "C–H 1.65 Å", "log10_prefactor": 14.4}, {"step": "CH3N(CH3)CH2C(CH3)O* → CH3N(CH3)CH2C(CH3)O(g)", "times": "2", "rev-vdW-DF2": [2.02, 2.02, -0.7, 2.9, 5.3], "r²SCAN+rVV10": [2.35, 2.35, -4.2, 0.0, 2.9], "optB88-vdW": [2.06, 2.06, -1.1, 2.5, 5.0], "RPBE": [0.53, 0.53, 13.0, 13.1, 13.1], "log10_prefactor": 20.6}, {"step": "2 H* → H2*", "rev-vdW-DF2": [-0.04, 0.4, 9.3, 10.1, 10.7], "r²SCAN+rVV10": [-0.05, 0.37, 9.7, 10.4, 10.9], "optB88-vdW": [-0.09, 0.4, 9.4, 10.2, 10.7], "RPBE": [-0.01, 0.47, 8.7, 9.6, 10.2], "bonds_at_the_saddle": "H–H 1.59 Å", "log10_prefactor": 13.7}, {"step": "H2* → H2(g)", "rev-vdW-DF2": [0.58, 0.58, 9.0, 9.9, 10.6], "r²SCAN+rVV10": [0.73, 0.73, 7.4, 8.6, 9.5], "optB88-vdW": [0.52, 0.52, 9.7, 10.5, 11.1], "RPBE": [0.37, 0.37, 11.2, 11.7, 12.1], "log10_prefactor": 15.0}, {"step": "Ni* → Ni(s)", "reaction_energy_eV": {"rev-vdW-DF2": -0.06, "r²SCAN+rVV10": -0.2, "optB88-vdW": -0.02, "RPBE": 0.08}}, {"step": "NiSi2(s) → NiSi(s) + Si*", "times": "2", "reaction_energy_eV": {"rev-vdW-DF2": -0.44, "r²SCAN+rVV10": -0.28, "optB88-vdW": -0.45, "RPBE": -0.49}}, {"step": "1/2 Ni(s) + Si* → 1/2 NiSi2(s)", "times": "2", "reaction_energy_eV": {"rev-vdW-DF2": -0.05, "r²SCAN+rVV10": -0.16, "optB88-vdW": -0.03, "RPBE": 0.04}}]}, {"dose": "SiH4", "sum": "2 NiSi(s) + 2 SiH4(g) → 2 NiSi2(s) + 4 H2(g)", "steps": [{"step": "SiH4(g) → SiH4*", "times": "2", "rev-vdW-DF2": [-1.7, 0.0, 5.2, 5.1, 5.1], "r²SCAN+rVV10": [-2.01, 0.0, 5.2, 5.1, 5.1], "optB88-vdW": [-1.55, 0.0, 5.2, 5.1, 5.1], "RPBE": [-1.1, 0.0, 5.2, 5.1, 5.1]}, {"step": "SiH4* → SiH3* + H*", "times": "2", "rev-vdW-DF2": [-0.44, 0.1, 12.1, 12.2, 12.3], "r²SCAN+rVV10": [-0.53, 0.15, 11.6, 11.8, 12.0], "optB88-vdW": [-0.3, 0.09, 12.2, 12.3, 12.4], "RPBE": [-0.38, 0.02, 13.0, 13.0, 13.0], "bonds_at_the_saddle": "Si–H 2.10 Å", "log10_prefactor": 13.1}, {"step": "SiH3* → SiH2* + H*", "times": "2", "rev-vdW-DF2": [0.37, 0.37, 9.9, 10.5, 11.0], "r²SCAN+rVV10": [0.43, 0.43, 9.4, 10.1, 10.7], "optB88-vdW": [0.39, 0.41, 9.6, 10.3, 10.8], "RPBE": [0.35, 0.37, 9.9, 10.5, 11.0], "bonds_at_the_saddle": "Si–H 2.37 Å", "log10_prefactor": 13.8}, {"step": "SiH2* → SiH* + H*", "times": "2", "rev-vdW-DF2": [0.03, 0.34, 10.3, 10.8, 11.2], "r²SCAN+rVV10": [0.02, 0.41, 9.5, 10.2, 10.7], "optB88-vdW": [0.06, 0.37, 9.9, 10.5, 10.9], "RPBE": [-0.06, 0.3, 10.6, 11.1, 11.5], "bonds_at_the_saddle": "Si–H 2.30 Å", "log10_prefactor": 13.8}, {"step": "SiH* → Si* + H*", "times": "2", "rev-vdW-DF2": [-0.02, 0.22, 11.4, 11.7, 12.0], "r²SCAN+rVV10": [0.17, 0.29, 10.7, 11.1, 11.5], "optB88-vdW": [0.01, 0.29, 10.7, 11.2, 11.5], "RPBE": [-0.05, 0.37, 9.9, 10.5, 10.9], "bonds_at_the_saddle": "Si–H 1.91 Å", "log10_prefactor": 13.7}, {"step": "NiSi(s) + Si* → NiSi2(s)", "times": "2", "reaction_energy_eV": {"rev-vdW-DF2": 0.44, "r²SCAN+rVV10": 0.28, "optB88-vdW": 0.45, "RPBE": 0.49}}, {"step": "2 H* → H2*", "times": "4", "values": "as above"}, {"step": "H2* → H2(g)", "times": "4", "values": "as above"}]}]}, "competing_reactions": {"fastest_steps_of_each_reactant_and_ligand": {"Ni(dmap)2*": [{"step": "Ni(dmap)2* → Ni(dmap)* + dmap*", "values": "as above"}, {"step": "Ni(dmap)2* → Ni(CH3N(CH3)CH2C(CH3)O)(dmap)* + H*", "rev-vdW-DF2": [-0.62, 1.15, 2.6, 4.5, 5.8], "r²SCAN+rVV10": [-0.58, 1.13, 2.8, 4.6, 5.9], "optB88-vdW": [-0.43, 1.28, 1.3, 3.4, 4.8], "RPBE": [-0.24, 1.28, 1.3, 3.3, 4.8], "bonds_at_the_saddle": "C–H 1.63 Å", "log10_prefactor": 14.6}, {"step": "Ni(dmap)2* → Ni(CH3N(CH2)CH2CH(CH3)O)(dmap)* + H*", "rev-vdW-DF2": [-0.54, 1.11, 2.4, 4.2, 5.5], "r²SCAN+rVV10": [-0.54, 1.2, 1.4, 3.4, 4.8], "optB88-vdW": [-0.28, 1.19, 1.6, 3.5, 4.9], "RPBE": [0.04, 1.22, 1.2, 3.3, 4.7], "bonds_at_the_saddle": "C–H 1.58 Å", "log10_prefactor": 14.0}, {"step": "Ni(dmap)2* → Ni(dmap)2(g)", "rev-vdW-DF2": [2.64, 2.64, -8.8, -4.0, -0.7], "r²SCAN+rVV10": [3.05, 3.05, -13.1, -7.6, -3.7], "optB88-vdW": [2.81, 2.81, -10.5, -5.5, -1.9], "RPBE": [0.37, 0.37, 13.0, 13.1, 13.1], "log10_prefactor": 19.2}], "SiH4*": [{"step": "SiH4* → SiH3* + H*", "values": "as above"}, {"step": "SiH4* → SiH4(g)", "rev-vdW-DF2": [1.7, 1.7, -2.0, 1.0, 3.2], "r²SCAN+rVV10": [2.01, 2.01, -5.3, -1.7, 0.8], "optB88-vdW": [1.55, 1.55, -0.4, 2.4, 4.3], "RPBE": [1.1, 1.1, 4.4, 6.3, 7.6], "log10_prefactor": 16.0}], "H2*": [{"step": "H2* → 2 H*", "rev-vdW-DF2": [0.04, 0.44, 9.3, 10.0, 10.5], "r²SCAN+rVV10": [0.05, 0.41, 9.6, 10.2, 10.7], "optB88-vdW": [0.09, 0.48, 8.9, 9.6, 10.2], "RPBE": [0.01, 0.48, 8.9, 9.7, 10.2], "bonds_at_the_saddle": "H–H 1.59 Å", "log10_prefactor": 13.9}, {"step": "H2* → H2(g)", "values": "as above"}], "dmap*": [{"step": "dmap* → CH3N(CH2)CH2CH(CH3)O* + H*", "rev-vdW-DF2": [0.41, 1.04, 3.4, 5.1, 6.2], "r²SCAN+rVV10": [0.38, 1.0, 3.7, 5.3, 6.5], "optB88-vdW": [0.51, 1.12, 2.5, 4.3, 5.6], "RPBE": [0.53, 1.17, 1.9, 3.9, 5.2], "bonds_at_the_saddle": "C–H 1.73 Å", "log10_prefactor": 14.2}, {"step": "dmap* → CH3N(CH3)CH2C(CH3)O* + H*", "values": "as above"}]}, "the_precursor_alone": {"about": "One dose and purge of the precursor on the clean face at 400 °C, in rev-vdW-DF2's simulation.", "gases_given_off_less_taken_up_per_nm2": {"H2(g)": 21, "CH3N(CH3)CH2C(CH3)O(g)": 8.1, "Ni(dmap)2(g)": -6.2, "HCN(g)": 4.2, "CO(g)": 1.9, "CH4(g)": 0.66, "C2H2(g)": 0.27}, "left_on_each_nm2": {"CHCHC*": 4.5, "Ni*": 2.5, "O*": 2.2, "SiOCH(CH2N(CH3)2)(CH3)*": 0.23}, "one_of_its_routes": "Ni(dmap)2(g) → Ni* + 2 CH3N(CH3)CH2C(CH3)O(g) + H2(g)", "steps": [{"step": "Ni(dmap)2(g) → Ni(dmap)2*", "values": "as above"}, {"step": "Ni(dmap)2* → Ni(dmap)* + dmap*", "values": "as above"}, {"step": "Ni(dmap)* → Ni(CH3N(CH3)CH2C(CH3)O)* + H*", "values": "as above"}, {"step": "Ni(CH3N(CH3)CH2C(CH3)O)* → Ni* + CH3N(CH3)CH2C(CH3)O*", "values": "as above"}, {"step": "dmap* → CH3N(CH3)CH2C(CH3)O* + H*", "values": "as above"}, {"step": "CH3N(CH3)CH2C(CH3)O* → CH3N(CH3)CH2C(CH3)O(g)", "times": "2", "values": "as above"}, {"step": "2 H* → H2*", "values": "as above"}, {"step": "H2* → H2(g)", "values": "as above"}]}, "by_thermodynamics": {"about": "Each reactant's most favourable overall reaction by itself or with the film, whatever its rate, among the calculated solids and this network's gases, by rev-vdW-DF2's free energy at 300 °C.", "Ni(dmap)2": {"reaction": "179/14 Ni2Si(s) + Ni(dmap)2(g) → 6/7 Ni31Si12(s) + 1/2 Si3N4(s) + SiO2(s) + 4 C(s) + 6 CH4(g)", "electronic energy, and free energy at 200, 300 and 400 °C with each gas at 1 bar, in eV": {"rev-vdW-DF2": [-9.28, -13.01, -13.67, -14.32], "r²SCAN+rVV10": [-9.88, -13.6, -14.26, -14.91], "optB88-vdW": [-10.15, -13.87, -14.53, -15.18], "RPBE": [-9.22, -12.95, -13.61, -14.25]}, "agreement": "The functionals agree on the sign at 300 °C, where they differ by up to 0.92 eV, or 7% of its mean size."}, "SiH4": {"reaction": "Ni2Si(s) + SiH4(g) → 2 NiSi(s) + 2 H2(g)", "electronic energy, and free energy at 200, 300 and 400 °C with each gas at 1 bar, in eV": {"rev-vdW-DF2": [-0.6, -1.09, -1.18, -1.27], "r²SCAN+rVV10": [-0.51, -1.0, -1.09, -1.19], "optB88-vdW": [-0.48, -0.97, -1.06, -1.16], "RPBE": [-0.32, -0.81, -0.9, -0.99]}, "agreement": "The functionals agree on the sign at 300 °C, where they differ by up to 0.28 eV, or 26% of its mean size."}, "H2": "none"}, "decomposition_in_the_gas": {"method": "Single points in Gaussian bases in our DFT code, on PBE0-D3(BJ) structures, for the single steps that a search with the learned potential OrbMol-v2 found likeliest. Saddles have transition-state theory's rates, and bonds that break without one a ceiling, from rejoining at every collision. The rates are for 10 Pa of the vapour in 100 Pa of N2, and are forward ones alone, so less is lost where the products rejoin. Surfaces, chains and routes of several steps aren't counted, and can be far faster. Against 5 measured rates of silanes' and aluminium alkyls' eliminations at high pressure, the rates were off by a mean factor of 18.1 in ωB97M-V, 19.8 in PBE0-D3(BJ) and 86.0 in r²SCAN-D4. As free-energy barriers, in ωB97M-V, 8 differences between them of over 0.2 eV (0.68 on average) were 29% off, and 100% had the right sign. So ωB97M-V missed our pass mark (tenfold, with differences under 50% off and 85% right in sign). No transition metal's rate was checked, nor the slowing at low pressure. These rates aren't in the simulation.", "Ni(dmap)2": {"fastest_at_400_°C": "Ni(dmap)2 → NiH(dmap) + CH3N(CH3)CH2C(CH3)O", "doubts": ["Some of these results are doubtful; see the notes after them."], "log10 of the calculated channels' forward rate per second at 200, 300 and 400 °C": {"ωB97M-V": [-4.7, -1.4, 0.9], "PBE0-D3(BJ)": [-3.3, -0.3, 1.9], "r²SCAN-D4": [-3.3, 0.2, 2.5], "ωB97M(2)": [-8.7, -3.2, 0.1], "CCSD(T)": [-6.8, -1.6, 0.8]}, "notes_on_the_results": {"doubts": ["The total lacks Ni(dmap)2 → Ni(dmap)(CH3) + CH3N(CH3)CH2CHO, which has no rate but may be faster.", "The fastest channel, Ni(dmap)2 → NiH(dmap) + CH3N(CH3)CH2C(CH3)O, needs a change of spin, so its real rate may be lower by many powers of ten.", "ωB97M-V's energy of Ni(dmap)2 → NiH(dmap) + CH3N(CH3)CH2C(CH3)O is 44 kJ/mol below CCSD(T)'s 293 (both electronic), so the main value is unsure.", "The energy of Ni(dmap)2 → NiH(dmap) + CH3N(CH3)CH2C(CH3)O by ωB97M(2) lies 49 kJ/mol outside the other functionals' 243 to 262 (all electronic). Either side may be wrong."]}}, "SiH4": {"fastest_at_400_°C": "SiH4 → SiH2 + H2", "doubts": ["This molecule is one of the check's. At 837 °C and high pressure, ωB97M-V's rate for single molecules is 7.4 times too slow."], "log10 of the calculated channels' forward rate per second at 200, 300 and 400 °C": {"ωB97M-V": [-13.9, -9.4, -6.3], "PBE0-D3(BJ)": [-14.8, -10.2, -6.9], "r²SCAN-D4": [-15.2, -10.5, -7.2], "ωB97M(2)": [-14.9, -10.2, -7.0], "CCSD(T)": [-14.4, -9.8, -6.7]}}, "H2": {"fastest_at_400_°C": "H2 → 2 H", "log10 of a ceiling on the calculated channels' forward rate per second at 200, 300 and 400 °C": {"ωB97M-V": [-39.8, -31.6, -25.8], "PBE0-D3(BJ)": [-38.0, -30.1, -24.5], "r²SCAN-D4": [-39.4, -31.3, -25.6], "ωB97M(2)": [-39.8, -31.6, -25.8], "CCSD(T)": [-40.2, -31.9, -26.1]}}}}, "simulated_growth": {"about": "Simulated every 25 °C. Growth is the metal's atoms a nm² in the last cycle, and counts from 0.15. It's unlimited, as in chemical vapour deposition, if it's over 30 or if a dose of the precursor by itself still deposits over a quarter as much after 200 to 1,900 s of it, on the shared steps, which lack any traps or routes that this cycle's add. That deposit may then still be changing, by tenfold or more. What one reactant deposits otherwise is named at about that share, and etching is a net loss of the metal. Such rates assume an endless supply of gas. Self-limited growth needn't be saturated, since the cycle may clear the residues that stop a reactant by itself. A window is where growth is self-limited, the metal's share of the deposit is within 9 at.% of the film's, the precursor doesn't go on depositing with its residues, and no foreign solid is named. One is named only if it's favoured at the end of every dose (in unlimited growth, of the precursor's), among the elements and the incomplete set of compounds, nearly all binary, that were calculated. The face also has to hold over one atom a nm² of each of its foreign elements, even if only in whole ligands, so a solid may be favoured within a window too. Of several, the one that gains most for each of its atoms is named, though another may be more stable. Wherever growth passed those tests as self-limited, up to five cycles were also run with the precursor's dose 100 times as long, and likewise with that of any co-reactant with Al or Zn. The precursor's part of a deposit is its metal, and that co-reactant's is all the rest. Unless that part was then under 4.5 atoms a nm², or under 7.5 times the usual growth, whole runs followed with the dose 10 and 100 times as long, and one that swings gives its mean. A rise from one length to the next is steep if each usual dose's length adds over 0.15 atoms a nm², and over a quarter of the usual growth. Growth doesn't count as self-limited where that part passes 45 atoms a nm² (80 for the precursor on a metal, with a co-reactant of Si or B, or with one of Al or Zn where the precursor alone deposits under 0.15) with or after a steep rise, even if it then levels off. Where the hundredfold dose gave under 45, but over 13.5 and over 22.5 times the usual growth, a dose 1,000 times as long was run too, which counts only if its own rise is steep. All those runs start from the clean face, which a longer dose can poison sooner, so a rise can be missed. The amounts are given up to 400 °C, and not for the further runs. All four functionals put every checked deposition from a halide, a carbonyl or RuO4 too far uphill, by about half of its enthalpy's mean size, so a lack of growth, or etching, may be false even where they agree.", "doubt": "Any metal from the precursor by itself grows at this compound face's rates, though it would soon cover the face, so such growth may be false. The precursor's carbon has no sink in the model's main runs, so any that stays shuts the face, and limits the growth by assumption. A lack of deposition by the precursor alone, or a window's upper end, is therefore no sign that it's stable. In the other limit, if its carbon can also become graphite with no barrier, which may be too easy, the precursor alone first goes on depositing at 425 °C in rev-vdW-DF2. Only bare C atoms and chains become graphite, so any other fragments can jam the face, and delay that by over 100 K. In rev-vdW-DF2 at 275 to 350 °C a dose converts or removes nearly all of the main solid in the one layer within reach, so with a deeper reach it might go on. Near or below the simulated amounts of Si*, DFT's layers rebuild the face or react, so their saturation is unsure, and a real face may go on reacting.", "rev-vdW-DF2": {"outcomes": {"50 °C": "self-limited growth, off the film's composition, with solid SiO2 favoured", "75 °C": "no growth of Ni2Si", "100 to 125 °C": "self-limited growth, off the film's composition", "150 to 175 °C": "self-limited growth, off the film's composition, with solid Si3N4 favoured", "200 to 250 °C": "self-limited growth, off the film's composition", "275 to 350 °C": "self-limited growth, off the film's composition; a dose converts or removes nearly all of the main solid within reach, so the amounts may depend on that assumed depth", "375 to 450 °C": "self-limited growth, off the film's composition", "475 to 500 °C": "unlimited growth, off the film's composition, with solid SiO2 favoured", "525 to 625 °C": "unlimited growth, off the film's composition, with solid C favoured", "650 °C": "unlimited growth, off the film's composition, with solid C favoured; the precursor by itself deposits more if its residues can form Ni3C (which is unstable to its elements at 300 °C, and so stands for an impure film)"}, "°C": [100, 150, 200, 250, 300, 350, 400], "Ni in a cycle": [0.15, 5.0, 5.2, 5.8, 8.2, 6.7, 6.0], "Si in a cycle": [0.31, 10, 10, 12, 16, 14, 12], "Ni from the precursor alone, with no sink for its carbon": [0, 0, 0.026, 0, 0, 0], "Ni from the precursor alone, if its residues can form solids, and its carbon graphite, with no barrier": [0, 0, 0.027, 0, 0, 0, 0.051], "atoms a nm² in a cycle with longer doses of Ni(dmap)2": {"50 °C, where a longer dose's amounts are still changing": {"times as long": [1, 10, 100], "Ni": [0.94, 4.2, 3.3], "Si": [1.9, 8.3, 6.6]}}, "still_changing_in_the_last_cycle": "50 to 75 °C", "earlier_cycles_that_did_grow_where_the_last_doesn't,_if_ten_or_more": {"75 °C": 94}, "C left in broken ligands by its first dose": [16, 15, 13, 12, 15, 15, 14]}, "r²SCAN+rVV10": {"outcomes": {"50 to 75 °C": "no growth of Ni2Si, with solid SiO2 favoured", "100 to 125 °C": "no growth of Ni2Si", "150 to 200 °C": "self-limited growth, off the film's composition, with solid Si3N4 favoured", "225 to 475 °C": "self-limited growth, off the film's composition", "500 °C": "unlimited growth, off the film's composition, with solid SiO2 favoured; the precursor by itself deposits more if its residues can form Ni3C (which is unstable to its elements at 300 °C, and so stands for an impure film)", "525 °C": "unlimited growth, off the film's composition, with solid SiO2 favoured", "550 °C": "unlimited growth, off the film's composition, with solid C favoured", "575 to 650 °C": "unlimited growth, off the film's composition, with solid C favoured; the precursor by itself deposits more if its residues can form Ni3C (which is unstable to its elements at 300 °C, and so stands for an impure film)"}, "°C": [100, 150, 200, 250, 300, 350, 400], "Ni in a cycle": [0.0059, 1.2, 4.5, 5.5, 4.7, 3.9, 3.5], "Si in a cycle": [0.012, 2.5, 9.0, 11, 9.4, 7.8, 7.0], "Ni from the precursor alone, with no sink for its carbon": [0, 0, 0, 0, 0, 0, 0], "Ni from the precursor alone, if its residues can form solids, and its carbon graphite, with no barrier": [0, 0.015, 0.015, 0.012, 0.013, 0.014, 0.021], "still_changing_in_the_last_cycle": "50 and 100 °C", "earlier_cycles_that_did_grow_where_the_last_doesn't,_if_ten_or_more": {"50 °C": 58, "75 °C": 21, "125 °C": 10}, "C left in broken ligands by its first dose": [16, 14, 14, 13, 14, 14, 14], "at_125_°C_where_the_cycles_give_no_growth": {"left_on_each_nm2": {"Si*": 16, "CH2CHCHNC*": 3.1, "O*": 0.15}, "most_limiting_step": "CH2CHCHNC* → CH2CHCH* + CN*, in the dose and purge of H2. Its barrier on the bare face is 0.98 eV. Made ten times faster both ways, it raises the growth a few cycles later from 0.052 to 0.52, the most of 33 tried that pile up no residue. Over the last 20 of 200 more cycles the mean growth is 0.6 with that haste, and 0.052 without."}}, "optB88-vdW": {"outcomes": {"50 to 75 °C": "self-limited growth, off the film's composition, with solid SiO2 favoured", "100 to 125 °C": "no growth of Ni2Si", "150 °C": "self-limited growth, off the film's composition", "175 °C": "self-limited growth, off the film's composition, with solid Si3N4 favoured", "200 °C": "self-limited growth, off the film's composition", "225 to 450 °C": "self-limited growth, off the film's composition; a dose converts or removes nearly all of the main solid within reach, so the amounts may depend on that assumed depth", "475 to 500 °C": "unlimited growth, off the film's composition, with solid SiO2 favoured", "525 to 650 °C": "unlimited growth, off the film's composition, with solid C favoured"}, "°C": [100, 150, 200, 250, 300, 350, 400], "Ni in a cycle": [0.098, 0.31, 6.6, 7.0, 10, 9.2, 7.9], "Si in a cycle": [0.2, 0.62, 13, 14, 20, 18, 16], "Ni from the precursor alone, with no sink for its carbon": [0, 0, 0.027, 0, 0, 0, 0.058], "Ni from the precursor alone, if its residues can form solids, and its carbon graphite, with no barrier": [0, 0, 0.029, 0, 0, 0, 0.048], "atoms a nm² in a cycle with longer doses of Ni(dmap)2": {"50 °C, where a longer dose's amounts are still changing": {"times as long": [1, 10, 100, 1000], "Ni": [0.67, 3.9, 17, 6.5], "Si": [1.3, 7.8, 34, 13]}, "75 °C, where a longer dose's amounts are still changing": {"times as long": [1, 10, 100], "Ni": [0.2, 0.97, 0.36], "Si": [0.41, 1.9, 0.72]}}, "still_changing_in_the_last_cycle": "75 to 125 °C", "earlier_cycles_that_did_grow_where_the_last_doesn't,_if_ten_or_more": {"100 °C": 19, "125 °C": 36}, "C left in broken ligands by its first dose": [15, 16, 14, 11, 14, 15, 15]}, "RPBE": {"outcomes": {"50 to 625 °C": "no growth of Ni2Si", "650 °C": "self-limited growth, off the film's composition"}, "°C": [100, 150, 200, 250, 300, 350, 400], "Ni in a cycle": [0.0055, 0.0091, 0.014, 0.021, 0.031, 0.042, 0.056], "Si in a cycle": [0.011, 0.018, 0.029, 0.043, 0.062, 0.085, 0.11], "Ni from the precursor alone, with no sink for its carbon": [0, 0, 0, 0, 0.0057, 0, 0], "Ni from the precursor alone, if its residues can form solids, and its carbon graphite, with no barrier": [0, 0, 0, 0, 0, 0.0092, 0], "C left in broken ligands by its first dose": [0.0094, 0.024, 0.034, 0.042, 0.054, 0.065, 0.071], "at_400_°C_where_the_cycles_give_no_growth": {"left_on_each_nm2": {"Si*": 15}, "most_limiting_step": "Ni(dmap)2* → Ni(dmap)* + dmap*, in the dose and purge of Ni(dmap)2. Its barrier on the bare face is 0.52 eV. Made ten times faster both ways, it raises the growth a few cycles later from 0.056 to 0.46, the most of 32 tried that pile up no residue. Over the last 20 of 200 more cycles the mean growth is 0.46 with that haste, and 0.056 without."}}, "rev-vdW-DF2, if every adsorbate crowds every other": {"50 to 125 °C": "no growth of Ni2Si", "150 to 200 °C": "no growth of Ni2Si, with solid SiO2 favoured", "225 to 400 °C": "no growth of Ni2Si", "425 °C": "no growth of Ni2Si; the precursor by itself deposits more if its residues can form Ni3C (which is unstable to its elements at 300 °C, and so stands for an impure film)", "450 °C": "no growth of Ni2Si", "475 °C": "no growth of Ni2Si; the precursor by itself deposits more if its residues can form Ni3C (which is unstable to its elements at 300 °C, and so stands for an impure film)", "500 to 525 °C": "no growth of Ni2Si", "550 to 600 °C": "no growth of Ni2Si; the precursor by itself deposits more if its residues can form Ni3C (which is unstable to its elements at 300 °C, and so stands for an impure film)", "625 to 650 °C": "no growth of Ni2Si"}}, "one_simulated_cycle": {"about": "Cycle 3 of rev-vdW-DF2's simulation at 250 °C, on each nm². Only the largest amounts are given.", "doses": [{"dose": "Ni(dmap)2", "gases_given_off_less_taken_up": {"H2(g)": 15, "CH3N(CH3)CH2C(CH3)O(g)": 8.2, "Ni(dmap)2(g)": -5.8, "HCN(g)": 3.4, "CH4(g)": 1.5, "CH2CO(g)": 0.51, "CO(g)": 0.46}, "left_after_its_purge": {"Si*": 14, "CHCHC*": 3.2, "O*": 2.4}, "change_in_solids": {"NiSi(s)": 9.8, "NiSi2(s)": -4.0}}, {"dose": "SiH4", "gases_given_off_less_taken_up": {"H2(g)": 23, "SiH4(g)": -12, "HCN(g)": 0.02}, "left_after_its_purge": {"Si*": 16, "CHCHC*": 3.2, "O*": 2.4}, "change_in_solids": {"NiSi2(s)": 9.8, "NiSi(s)": -9.8}}, {"dose": "H2", "gases_given_off_less_taken_up": {"H2(g)": -8.7, "CH3CHCH2(g)": 3.2, "H2O(g)": 2.4, "C2H4(g)": 0.0089}, "left_after_its_purge": {"Si*": 16}, "change_in_solids": {}}]}, "simulated_window_up_to_400_°C": {"rev-vdW-DF2": "none", "r²SCAN+rVV10": "none", "optB88-vdW": "none", "RPBE": "none", "agreement": "No functional has one.", "rev-vdW-DF2, if every adsorbate crowds every other": "none", "self-limited growth, without the window's other conditions": {"rev-vdW-DF2": "50 and 100 to 400 °C", "r²SCAN+rVV10": "150 to 400 °C", "optB88-vdW": "50 to 75 and 150 to 400 °C", "RPBE": "none"}}}